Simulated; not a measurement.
{"material": "monolayer WSe₂ on Ag(111)", "family": "contacts to monolayer semiconductors", "design": {"channel": "WSe2", "contact": "Ag", "face": null}, "system": "monolayer WSe₂ on Ag(111)", "channel": "WSe₂", "contact": "Ag", "contact_structure": "fcc", "contact_face": "(111)", "method": "One unstrained sheet on a slab of the contact, relaxed in r²SCAN+rVV10 by our DFT code, with 0.1 eV of Gaussian smearing, from a structure that the learned potential PET-MAD had chosen and relaxed. The free sheet's HSE06 band edges, with spin–orbit shifts from r²SCAN in VASP, are placed by the electrostatic potential at the sheet's innermost atoms. The values are the cells' weighted mean.", "check_against_measurements": {"summary": "Against published spectra of 18 monolayers on clean conductors (such as those of Bruix et al.), hole barriers were 0.20 eV off (root mean square, and 0.64 at worst), and the change from one channel to another 0.13 eV off, while three monolayer transistors' electron barriers (Xing et al. and Liu et al.) were 0.16 to 0.63 eV under the calculated ones. The change from one contact to another is much less sure: in those spectra it was 0.23 eV off, no better than predicting no change (0.20), and in devices, mostly of thicker flakes that were calculated as one sheet, it was 0.34 eV off against 0.42, a gain that rests on one laboratory's series, with only 5 of 14 large calculated changes measured at half their size or more. One more measured contact gave no result, as its relaxation didn't settle. A later comparison, with one spectrum each of MoSSe, WSSe, PtTe₂, phosphorene, arsenene and PbI₂ (such as that of Sakano et al.), was worse: their hole barriers were 0.38 eV off (0.73 for phosphorene), and a change of channel 0.41 eV, against 0.73 for predicting none. Beyond those, only the dichalcogenides of Mo and W, PtSe₂, InSe and GaSe were compared. The other properties, the metallic compounds and most of the other contacts weren't.", "properties": {"electron barrier": {"bar": "missed, with an error of 0.23 eV in a change of contact in spectra, against 0.20 for predicting no change, though it met the bar in devices and, over all the spectra, for a change of channel", "least_change_taken_as_resolved": "0.45 eV"}, "hole barrier": {"bar": "missed, with an error of 0.23 eV in a change of contact in spectra, against 0.20 for predicting no change, though it met the bar in devices and, over all the spectra, for a change of channel", "least_change_taken_as_resolved": "0.45 eV"}}, "failed": {"a barrier's change between two contacts, against spectra": "an error in a change of 0.23 eV, against a bar of 0.40 and 0.20 for predicting no change, though it beat that against devices"}}, "limits": "This is an ideal, clean and static contact to an undoped sheet, unlike a metal that is evaporated straight onto one. The free sheet's edges are moved rigidly, which leaves out the contact's screening of the gap and the mixing of their states. Barriers read from transistors can be far lower. Only pure Fe, Co and Ni have spin, and no charge density wave is looked for, though a contact's free top layer can relax into one. The sheet can shift one thin slab's work function by up to about 0.3 eV.", "definitions": "The electron barrier is the sheet's conduction edge less the Fermi level, and the hole barrier the Fermi level less its valence edge. The spacing is between the two facing planes of atoms. The work of separation parts the two without letting either relax.", "free_sheet": {"structure": "2H", "lattice_A": [3.299, 3.299], "ionisation_energy_eV": 5.229, "electron_affinity_eV": 3.48}, "values": {"electron_barrier_eV": 0.518, "hole_barrier_eV": 1.232, "work_function_of_slab_underside_eV": 4.564, "vacuum_level_change_on_adding_sheet_eV": -0.547, "rigid_work_of_separation_J_per_m2": 0.624, "spacing_between_outer_planes_A": 2.848}, "cells": [{"contact_thickness": "4 planes", "contact_strains": [-0.0089, -0.0089], "area_A2": 28.27, "weight": 0.5, "values": {"electron_barrier_eV": 0.536, "hole_barrier_eV": 1.213, "work_function_of_slab_underside_eV": 4.618, "vacuum_level_change_on_adding_sheet_eV": -0.583, "rigid_work_of_separation_J_per_m2": 0.606, "spacing_between_outer_planes_A": 2.849}, "largest_force_eV_per_A": 0.035, "structure_from_learned_potential": {"cell_A": [[0.0, 5.714, 0.0], [-4.948, -2.857, 0.0], [0.0, 0.0, 27.306]], "symbols": ["W", "Se", "Se", "W", "Se", "Se", "W", "Se", "Se", "Ag", "Ag", "Ag", "Ag", "Ag", "Ag", "Ag", "Ag", "Ag", "Ag", "Ag", "Ag", "Ag", "Ag", "Ag", "Ag"], "positions_A": [[-3.334, 0.024, 18.636], [-3.335, 1.929, 20.305], [-3.324, 1.922, 16.974], [-0.036, 0.024, 18.629], [-0.034, 1.925, 20.305], [-0.033, 1.938, 16.974], [-1.684, 2.881, 18.636], [-1.682, 4.786, 20.306], [-1.692, 4.78, 16.974], [-0.002, 2.832, 14.175], [-2.492, 1.436, 14.175], [0.002, -0.004, 14.151], [-2.456, -1.42, 14.174], [-4.124, 1.428, 11.797], [-1.649, 2.857, 11.797], [-4.124, -1.428, 11.797], [-1.649, 0.0, 11.797], [-3.299, 2.857, 9.407], [-0.825, 4.285, 9.407], [-3.299, 0.0, 9.407], [-0.825, 1.428, 9.407], [-2.474, 4.285, 7.0], [0.0, 5.714, 7.0], [-2.474, 1.428, 7.0], [0.0, 2.857, 7.0]]}, "structure_after_dft": {"cell_A": [[0.0, 5.714, 0.0], [-4.948, -2.857, 0.0], [0.0, 0.0, 27.306]], "symbols": ["W", "Se", "Se", "W", "Se", "Se", "W", "Se", "Se", "Ag", "Ag", "Ag", "Ag", "Ag", "Ag", "Ag", "Ag", "Ag", "Ag", "Ag", "Ag", "Ag", "Ag", "Ag", "Ag"], "positions_A": [[-3.33, 0.027, 18.631], [-3.333, 1.933, 20.294], [-3.32, 1.926, 16.954], [-0.031, 0.027, 18.623], [-0.031, 1.928, 20.294], [-0.031, 1.943, 16.954], [-1.681, 2.884, 18.631], [-1.678, 4.79, 20.294], [-1.69, 4.783, 16.954], [-0.0, 2.839, 14.115], [-2.489, 1.439, 14.112], [0.002, 0.0, 14.08], [-2.458, -1.417, 14.114], [-4.124, 1.428, 11.765], [-1.649, 2.857, 11.765], [-4.124, -1.428, 11.765], [-1.649, 0.0, 11.765], [-3.299, 2.857, 9.445], [-0.825, 4.285, 9.445], [-3.299, 0.0, 9.445], [-0.825, 1.428, 9.445], [-2.474, 4.285, 7.083], [0.0, 5.714, 7.083], [-2.474, 1.428, 7.083], [0.0, 2.857, 7.083]]}}, {"contact_thickness": "5 planes", "contact_strains": [-0.0089, -0.0089], "area_A2": 28.27, "weight": 0.5, "values": {"electron_barrier_eV": 0.499, "hole_barrier_eV": 1.251, "work_function_of_slab_underside_eV": 4.509, "vacuum_level_change_on_adding_sheet_eV": -0.51, "rigid_work_of_separation_J_per_m2": 0.642, "spacing_between_outer_planes_A": 2.846}, "largest_force_eV_per_A": 0.037, "structure_from_learned_potential": {"cell_A": [[0.0, 5.714, 0.0], [-4.948, -2.857, 0.0], [0.0, 0.0, 29.716]], "symbols": ["W", "Se", "Se", "W", "Se", "Se", "W", "Se", "Se", "Ag", "Ag", "Ag", "Ag", "Ag", "Ag", "Ag", "Ag", "Ag", "Ag", "Ag", "Ag", "Ag", "Ag", "Ag", "Ag", "Ag", "Ag", "Ag", "Ag"], "positions_A": [[-8.201, 2.897, 21.048], [-8.202, 4.802, 22.716], [-8.191, 4.795, 19.385], [-4.902, 2.897, 21.04], [-4.901, 4.798, 22.716], [-4.9, 4.811, 19.385], [-6.552, 5.754, 21.048], [-6.548, 7.658, 22.716], [-6.559, 7.653, 19.385], [0.005, 2.835, 16.585], [-2.486, 1.439, 16.586], [0.004, -0.002, 16.56], [-2.452, -1.419, 16.585], [-4.124, 1.428, 14.203], [-1.649, 2.857, 14.203], [-4.124, -1.428, 14.203], [-1.649, 0.0, 14.203], [-3.299, 2.857, 11.809], [-0.825, 4.285, 11.809], [-3.299, 0.0, 11.809], [-0.825, 1.428, 11.809], [-2.474, 4.285, 9.408], [0.0, 5.714, 9.408], [-2.474, 1.428, 9.408], [0.0, 2.857, 9.408], [-1.649, 0.0, 7.0], [-4.124, -1.428, 7.0], [-1.649, 2.857, 7.0], [-4.124, 1.428, 7.0]]}, "structure_after_dft": {"cell_A": [[0.0, 5.714, 0.0], [-4.948, -2.857, 0.0], [0.0, 0.0, 29.716]], "symbols": ["W", "Se", "Se", "W", "Se", "Se", "W", "Se", "Se", "Ag", "Ag", "Ag", "Ag", "Ag", "Ag", "Ag", "Ag", "Ag", "Ag", "Ag", "Ag", "Ag", "Ag", "Ag", "Ag", "Ag", "Ag", "Ag", "Ag"], "positions_A": [[-8.197, 2.9, 21.032], [-8.2, 4.806, 22.695], [-8.187, 4.799, 19.356], [-4.898, 2.9, 21.024], [-4.898, 4.801, 22.695], [-4.898, 4.816, 19.356], [-6.548, 5.757, 21.032], [-6.545, 7.663, 22.695], [-6.556, 7.656, 19.355], [0.003, 2.841, 16.519], [-2.486, 1.44, 16.518], [-0.0, 0.0, 16.486], [-2.459, -1.418, 16.516], [-4.124, 1.428, 14.148], [-1.649, 2.857, 14.148], [-4.124, -1.428, 14.148], [-1.649, 0.0, 14.148], [-3.299, 2.857, 11.818], [-0.825, 4.285, 11.818], [-3.299, 0.0, 11.818], [-0.825, 1.428, 11.818], [-2.474, 4.285, 9.477], [0.0, 5.714, 9.477], [-2.474, 1.428, 9.477], [0.0, 2.857, 9.477], [-1.649, 0.0, 7.094], [-4.124, -1.428, 7.094], [-1.649, 2.857, 7.094], [-4.124, 1.428, 7.094]]}}], "run_times": ["starting structure from the learned potential PET-MAD, 2 runs (25 to 29 atoms): 19 to 20 s each on 16 vCPUs (AMD EPYC).", "r²SCAN+rVV10 relaxation in our DFT code, 2 runs (25 to 29 atoms): 119 to 129 s each on 16 vCPUs (Intel Xeon).", "r²SCAN+rVV10 single point in our DFT code, 2 runs (25 to 29 atoms): 76 to 240 s each on 16 vCPUs (AMD EPYC, Intel Xeon).", "r²SCAN+rVV10 single points on the whole and its two parts in our DFT code, 2 runs (25 to 29 atoms): 42 to 51 s each on 16 vCPUs (AMD EPYC, Intel Xeon)."]}